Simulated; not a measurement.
{"property": "adsorption energy", "adsorbate": "benzotriazole", "adsorbate_name": "benzotriazole", "adsorbate_formula": "C6H5N3", "surface": "bare RuAl(110)", "series": ["Adsorption of aromatic rings on bare RuAl(110), changing the ring", "Adsorption of benzotriazole on bare silicides and aluminides, changing the compound"], "definition": "The energy of the slab with one adsorbate, less those of the relaxed clean slab and the free adsorbate, so that a negative one means binding. It has no zero-point, thermal or spin–orbit term.", "method": "Plane-wave PAW DFT, with a dipole correction and Gaussian smearing of 0.2 eV, extrapolated to none. r²SCAN+rVV10 relaxed the slabs at a cutoff of 570 eV with a shifted 2×2 mesh, and their energies are single points with a Γ-centred 3×3 mesh. rev-vdW-DF2 and vdW-DF2 each relaxed the lowest structure and its references again, with no search of its own (so a looser form may be lower in it) and with the slab scaled to its own lattice, at 510 eV (570 for vdW-DF2). The free adsorbate is in a box, at Γ with 0.01 eV of smearing, relaxed from a conformer that the learned potential OrbMol chose. The DFT code's cutoffs are the middle of a smooth edge, and its single points have its search for lower electronic states. The slab's runs have no spin, though r²SCAN+rVV10 would lower the clean one's free energy at this smearing by 0.04 eV by making it magnetic, which is probably an artefact.", "slab": "The slab was cut from the bulk crystal, with 4 atomic layers. The lowest 2 are held at the bulk's places. Its cell has 32 Ru and 32 Al, and one adsorbate on one side, which is 1.00 per nm².", "search": "The learned potential PET-MAD with D3 and another learned potential proposed poses from 240 starts and 64 further moves. DFT took a few steps in 10 trials, and went on to relax 2. The search was for the whole molecule, and didn't look for its reactions, whose products may lie much lower. Starts were put in contact, so a barrier may lie between the gas and a structure here.", "known_errors": "Against 16 measured energies of NH₃ and small organic molecules on Cu, Ag, Au and Pt, r²SCAN+rVV10 failed our check. It missed them by 0.22 eV on average (31% of their mean), always binding too strongly, and changes between like cases by 0.22 eV (42%). The other methods' errors in the energies were 11% in rev-vdW-DF2, 34% in vdW-DF2 and 55% in RPBE (4 cases). Against the RPA on its own structures, on Cu, Ru, Mo and TiN, r²SCAN+rVV10 bound molecules more strongly by 0.42 eV on average (44%, in 38 cases), and atoms and radicals by 0.45 eV (12%, in 17). rev-vdW-DF2 did so by 21% and 13%. In 70 random cases, two searches that were at least as thorough as this one differed by over 0.05 eV in five (by up to 1.2 eV, or about 50%), and in a sixth only one of them found a minimum with the molecule whole. So a lower structure is missed in a few per cent or more. In 25 cases, 1.3 to 2 times the area moved the energy by 0.02 eV on average (1%), and 0.19 at most. On ten metallic faces two more held layers moved CO's and O's energies by 0.06 eV on average (2%), and by 0.13 at most.", "adsorption_energy_eV": {"r²SCAN+rVV10": -2.74, "rev-vdW-DF2": -2.49, "vdW-DF2": -1.38}, "agreement": "The 3 functionals agree on the sign. They span 1.36 eV, or 50% of r²SCAN+rVV10's value.", "log10_of_the_desorption_rate_per_s": {"about": "Only an estimate, which takes the binding energy for the barrier. Its prefactor of 1e16 per second is assumed, and could be off by two or three powers of ten. Each 0.1 eV of error in the energy is about another, and r²SCAN+rVV10 mostly binds too strongly, so the true rate is probably higher, and may lie outside the range. A reaction may come first.", "150 °C": {"r²SCAN+rVV10": -17, "range_over_the_functionals": [-17, 0]}, "300 °C": {"r²SCAN+rVV10": -8, "range_over_the_functionals": [-8, 4]}}, "in_r²SCAN+rVV10": {"geometry": {"about": "A bond here is a distance within 0.4 Å of the sum of two covalent radii, or 0.3 Å with H.", "binding": "4 of its C are each bonded to 1 Ru of the surface; 2 of its N are each bonded to 1 Ru of the surface.", "bonds_to_the_surface": {"adsorbate C (which had bonds to 2 C and 1 H) to surface Ru": {"ang": [2.18, 2.25, 2.26, 2.3], "bond_index_ICOBI": [0.45, 0.35, 0.35, 0.36]}, "adsorbate N (which had bonds to 2 N) to surface Ru": {"ang": [2.13], "bond_index_ICOBI": [0.4]}, "adsorbate N (which had bonds to 1 C and 1 N) to surface Ru": {"ang": [2.18], "bond_index_ICOBI": [0.33]}}, "height_of_its_lowest_N_over_the_outermost_Al_and_Ru_ang": 1.89, "its_most_changed_bonds_free_and_adsorbed_ang": {"N–N": [[1.288, 1.368], [1.359, 1.395]], "C–C": [[1.409, 1.469], [1.396, 1.453], [1.38, 1.436], [1.382, 1.433]], "C–N": [[1.358, 1.347], [1.376, 1.368]]}, "largest_move_in_the_slab_but_for_H_ang": {"Ru": 0.25}, "shortest_distance_to_its_periodic_images_ang": 4.61}, "parts_of_the_energy_eV": {"straining_the_slab": 0.53, "straining_the_adsorbate": 1.56, "between_its_periodic_images_without_the_slab": -0.02, "joining_the_two_in_those_shapes": -4.81}, "rVV10's_term_within_the_whole_eV": -0.78, "bader_charges_e": {"net_on_the_adsorbate's_atoms": -0.88, "at_its_closest_bonds_before_and_after": {"adsorbate N (which had bonds to 2 N)": [-0.05, -0.21], "adsorbate N (which had bonds to 1 C and 1 N)": [-0.53, -0.77], "adsorbate C (which had bonds to 2 C and 1 H)": [0.0, -0.1], "surface Ru": [-1.84, -1.51]}}, "dipole_of_the_free_adsorbate_debye": 4.06, "work_function_clean_and_covered_eV": [4.82, 3.98], "d_band_centre_of_the_clean_site_from_the_fermi_level_eV": {"Ru": -0.92}, "structure": {"about": "In Å, from the slab's nearest atom, with z along the outward normal.", "cell_ang": [[11.907, 0.0, 0.0], [-5.954, 8.42, 0.0], [0.0, 0.0, 27.0]], "adsorbate": ["C 2.42 -4.58 2.14", "C 0.98 -4.87 2.15", "C 0.01 -3.84 2.37", "C 0.54 -2.52 2.45", "N -0.07 -1.32 2.53", "N 0.73 -0.32 1.98", "N 1.96 -0.88 1.81", "C 1.89 -2.21 2.15", "C 2.91 -3.23 2.05", "H 3.06 -5.33 2.59", "H 0.71 -5.87 2.46", "H -0.95 -4.07 2.82", "H -1.07 -1.14 2.47", "H 3.88 -3.00 2.48"], "nearest_atoms_of_the_slab": ["Ru 0.00 0.00 0.00", "Ru 3.00 -4.28 0.06", "Ru 2.93 -0.05 0.05", "Ru -0.01 -4.27 0.16", "Al 1.49 -2.22 -0.26", "Al 1.47 -6.39 -0.14", "Al 4.43 -2.16 -0.11", "Al -1.50 -2.16 -0.16", "Al 4.46 -6.36 -0.12", "Al 1.50 2.11 -0.12", "Ru -2.98 -0.06 -0.11", "Al -1.51 -6.37 -0.09", "Ru -2.99 -4.24 -0.08", "Ru 5.95 -4.25 -0.13", "Ru -0.03 -8.49 -0.10"]}}, "as_the_other_functionals_relaxed_it": {"rev-vdW-DF2": {"lattice_longer_by_percent": 0.5, "bond_from_its_C_to_Ru_ang": 2.19}, "vdW-DF2": {"lattice_longer_by_percent": 2.7, "binding": "2 of its N are each bonded to 1 Ru of the surface.", "bond_from_its_N_to_Ru_ang": 2.11}}, "orbital_levels_from_the_vacuum_eV": {"about": "An empty level within 1.2 eV of the vacuum is left out.", "r²SCAN+rVV10": {"free_adsorbate": {"highest_filled": -6.32, "lowest_empty": -2.14}}}, "runs_below": "They are those on the slab with its adsorbate, and any that ran out of memory. The references' had like inputs, and are left out with their warnings. The first steps were stopped after six on purpose, which the DFT code can call a failure.", "run_times": ["relaxations with a learned potential, and not DFT (78 atoms): 35 s on one shared H100.", "search for poses with the learned potential PET-MAD-S 1.6.0 and D3 (78 atoms): 831 s on 16 vCPUs (AMD EPYC).", "r²SCAN+rVV10 first steps from several poses in the DFT code, 3 runs (78 atoms): 409 to 514 s each on 8 vCPUs (AMD EPYC, Intel Xeon).", "r²SCAN+rVV10 relaxation, 2 runs (78 atoms): 131 to 188 s each on 8 vCPUs (AMD EPYC).", "r²SCAN+rVV10 single point (78 atoms): 627 s on 8 vCPUs (Intel Xeon).", "rev-vdW-DF2 relaxation (78 atoms): 255 s on 8 vCPUs (Intel Xeon).", "rev-vdW-DF2 single point (78 atoms): 121 s on 8 vCPUs (Intel Xeon).", "vdW-DF2 relaxation (78 atoms): 1,056 s on 8 vCPUs (Intel Xeon).", "vdW-DF2 single point (78 atoms): 88 s on 8 vCPUs (AMD EPYC)."]}